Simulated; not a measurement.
{"formula": "Pd4Pt3P2", "space_group": "P-1", "property": "relaxed structure and formation energy", "method": {"name": "r²SCAN", "program": "our DFT code", "known_error": "On compounds other than oxides and halides in our tests, it missed measured formation enthalpies by 0.06 eV per atom and volumes by 1.6% on average. Its competing phases and elements may have used any of our builds. Put on one zero, their energies agreed within 0.13 meV per atom in nine of ten, but about one magnetic run in fifty ended in another state."}, "notes": ["A learned potential took the relaxation's first steps, and DFT finished it. No distortion of lower symmetry was looked for, except any that an order of spins or orbitals brings, so the crystal may be unstable against one.", "The values with spin–orbit coupling rest on a further run, with no atom moved. All the others leave it out. In our tests on six compounds, our DFT code and VASP differed by 0.01 eV per atom on average in the coupling's effect on the formation energy.", "The hull is built from a list of measured and predicted phases of these elements, in the same method. Most of those were relaxed by a learned potential and then loosely by DFT, which in a few left the potential's cell as it was.", "In our tests the cohesive energies of 22 transition metals missed by 0.4 eV per atom on average, and a compound carries its elements' errors in proportion.", "The states at the Fermi level are averaged over about 0.1 eV.", "A label such as Pd1 counts that element's sites, in the structure's order.", "The formation energy is relative to fcc Pd (ferromagnetic in r²SCAN, unlike the real metal; the moments lower that metal by about 10 meV per Pd atom), fcc Pt and black P (measured enthalpies usually start from red P or else from white P, which lies higher).", "Our list of phases has no other structure of this formula, so none was compared."], "structure": {"cell": {"a": 4.432, "b": 4.556, "c": 7.621, "alpha": 98.83, "beta": 103.77, "gamma": 105.84}, "sites": [["Pd", "2i", 0.25, 0.2152, 0.4598], ["Pd", "2i", 0.3431, 0.7527, 0.7797], ["Pt", "1a", 0, 0, 0], ["Pt", "2i", 0.2591, 0.6206, 0.1958], ["P", "2i", 0.1694, 0.2012, 0.7511]], "relaxed_in": "r²SCAN", "before_relaxation": {"source": "a calculated one from the Alexandria database", "space_group": "P-1", "cell": {"a": 4.487, "b": 4.601, "c": 7.599, "alpha": 98.06, "beta": 104.24, "gamma": 105.85}, "sites": [["Pd", "2i", 0.2556, 0.2055, 0.4574], ["Pd", "2i", 0.3409, 0.7573, 0.7817], ["Pt", "1a", 0, 0, 0], ["Pt", "2i", 0.2602, 0.6166, 0.1928], ["P", "2i", 0.1693, 0.2099, 0.751]]}}, "values": {"formation_energy_eV_per_atom": -0.383, "energy_above_hull_meV_per_atom": 38, "cohesive_energy_eV_per_atom": 4.85, "band_gap_eV": 0.0, "states_at_fermi_level_per_eV_per_atom": 0.45, "unenhanced_sommerfeld_coefficient_mJ_per_K2_per_mol_of_atoms": 1.06, "density_g_per_cm3": 12.74, "volume_Å3_per_atom": 15.53, "magnetic_order": "none", "formation_energy_with_spin_orbit_eV_per_atom": -0.366, "band_gap_with_spin_orbit_eV": 0.0, "states_at_fermi_level_with_spin_orbit_per_eV_per_atom": 0.47, "dimensions_of_bonding": 3, "is_polar": false, "nearest_neighbours_Å": {"Pd–P": 2.31, "Pt–P": 2.35}, "neighbours": {"Pd1": "2 P at 2.31 and 2.34 Å (106° apart), 5 Pd at 2.78 to 3.04 Å and 2 Pt at 2.82 and 2.93 Å", "Pd2": "2 P at 2.38 and 2.39 Å (145° apart), 5 Pt at 2.76 to 2.87 Å and 3 Pd (1 at 2.85, 1 at 2.88 and 1 at 3.04 Å)", "Pt1": "2 P at 2.42 Å (180° apart), 4 Pt (2 at 2.76 and 2 at 2.77 Å) and 4 Pd (2 at 2.80 and 2 at 2.82 Å)", "Pt2": "2 P at 2.35 Å (141° apart), 2 Pt at 2.76 and 2.77 Å and 5 Pd at 2.76 to 2.93 Å", "P": "4 Pd at 2.31 to 2.39 Å and 3 Pt (2 at 2.35 and 1 at 2.42 Å)"}, "lowest_mixture_of_other_formulas": [{"formula": "Pd3PtP", "space_group": "C2/m", "share_of_atoms": 0.741, "formation_energy_eV_per_atom": -0.413, "structure_is_from": "Alexandria"}, {"formula": "Pt5P2", "space_group": "C2/c", "share_of_atoms": 0.259, "formation_energy_eV_per_atom": -0.445, "structure_is_from": "the Materials Project"}], "energy_above_that_mixture_meV_per_atom": 38}, "notes_on_the_results": {"notes": ["No lower state came from starting with parallel or opposed spins."]}, "run_times": {"relaxation_and_ground_state": ["The learned potential PET-MAD, first guess at the structure, which DFT may not use (9 atoms): 11 s on 4 vCPUs (AMD EPYC).", "Our DFT code, r²SCAN single point (9 atoms, 75 k-points, spin-polarised): 18 s on 4 vCPUs (AMD EPYC).", "Our DFT code, r²SCAN single point, 15 runs: from 7 s (9 atoms, 320 k-points, light settings) to 27 s (18 atoms, 160 k-points, spin-polarised, light settings) on 16 vCPUs (AMD EPYC), summing to 3.9 min.", "Our DFT code, r²SCAN relaxation (9 atoms, 320 k-points, 7 steps): 21 s on 16 vCPUs (AMD EPYC).", "Our DFT code, r²SCAN single point with band energies (9 atoms, 405 k-points, bands at 850 k-points): 23 s on 16 vCPUs (AMD EPYC).", "Our DFT code, r²SCAN single point with density of states (9 atoms, 144 k-points, 1,152-point k-mesh for the density of states): 13 s on 16 vCPUs (AMD EPYC).", "Our DFT code, r²SCAN+SOC single point with density of states (9 atoms, 144 k-points, 1,152-point k-mesh for the density of states): 54 s on 16 vCPUs (AMD EPYC).", "Together these used 94 vCPU-minutes."]}}